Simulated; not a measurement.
{"formula": "Cs2HgPb", "space_group": "Cmcm", "property": "effective masses", "method": {"name": "r²SCAN without spin–orbit coupling or phonons, as the bare bands' conductivity masses, averaged over each edge's carriers at 300 K", "program": "The DFT code and BoltzTraP2 26.3.1", "known_error": "In our tests against HSE06 with spin–orbit coupling, r²SCAN's mean masses were 8% off for the electrons of 12 semiconductors and 13% off for the holes of nine, which were mostly too light."}, "notes": ["A carrier's mass is the harmonic mean over directions.", "The distance to the next band is the least at one k-point, among the states within 0.1 eV of the edge.", "Spin–orbit coupling on its heavy atoms can change the masses markedly.", "Coordinates of k are in the reciprocal axes of the conventional cell.", "The remaining notes are on the crystal's structure and ground state.", "Without spin–orbit coupling, the gap in r²SCAN of a compound of Pb, Bi or Po can be far wider than the real one, as it is in PbTe and Bi₂Te₃."], "caution": "Some of these results are doubtful; see the notes after them.", "structure": {"cell": {"a": 12.171, "b": 8.558, "c": 7.379}, "sites": [["Cs", "8g", 0.1663, 0.3321, 0.25], ["Hg", "4a", 0, 0, 0], ["Pb", "4c", 0, 0.745, 0.25]], "relaxed_in": "r²SCAN", "starting_structure": "a calculated one from the Open Quantum Materials Database"}, "values": {"electron_mass_mₑ": 0.68, "electron_masses_by_direction_mₑ": {"along a": 0.46, "along b": 0.72, "along c": 1.2}, "electron_density_of_states_mass_mₑ": 0.93, "effective_density_of_conduction_states_at_300_K_per_cm3": 2.3e+19, "conduction_bottom_at": "Γ", "distance_to_the_next_conduction_band_eV": 0.09, "hole_mass_mₑ": 1.2, "hole_masses_by_direction_mₑ": {"along a": 0.63, "along b": 2.1, "along c": 2.6}, "hole_density_of_states_mass_mₑ": 1.4, "effective_density_of_valence_states_at_300_K_per_cm3": 4.3e+19, "valence_top_at": "Γ", "distance_to_the_next_valence_band_eV": 0.42}, "ground_state": {"method": "r²SCAN", "program": "dft", "energy_above_hull_meV_per_atom": 0, "magnetic_order": "none"}, "notes_on_the_results": {"notes": ["With spin–orbit coupling the valence top is at a point near k = (0, 0.42, 0.38), so the holes' masses may differ from these."]}, "run_times": {"this_property": ["r²SCAN single point with band energies, 3 runs (8 atoms, 72 k-points): from 14 s (bands at 1 k-point) to 35 s (bands at 61 k-points) on 4 vCPUs (Intel Xeon), summing to 73 s.", "r²SCAN single point with band energies, 4 runs (8 atoms, 72 k-points): from 9 s (bands at 254 k-points) to 50 s (bands at 320 k-points) on 16 vCPUs, summing to 2.1 min.", "BoltzTraP2, band interpolation and Boltzmann transport (8 atoms, 6 bands, 515 irreducible k-points): 13 s on 4 vCPUs (AMD EPYC).", "Together these used 39 vCPU-minutes."]}}